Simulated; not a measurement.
{"formula": "K2WCl6", "space_group": "C2/m", "property": "Bader charges", "method": {"name": "r²SCAN+U+rVV10 (U = 3 eV on W), with Bader's analysis of the density", "program": "our DFT code", "known_error": "In our tests on over 100 crystals, our DFT code's and VASP's mean charges of an element differed by 0.01 e in the median, and by about 0.3 e at most, in perchlorates, where our DFT code's match a calculation with all the electrons."}, "notes": ["A Bader charge is not an oxidation state: in a salt it's usually smaller, and in an alloy it also counts how the atoms share the space.", "Our own script averages the atoms' charges, and gives any maximum of the density on a bond between two like atoms of a non-metal or metalloid to those atoms.", "The values leave out spin–orbit coupling.", "The remaining notes are on the crystal's structure and ground state.", "The magnetic orders were compared without spin–orbit coupling, which is strong on W, and can change which is lowest.", "r²SCAN+U+rVV10 can choose the wrong magnetic order, or give one to a crystal that really has none.", "With a U, an order of the d orbitals can distort a crystal far more than it really does."], "caution": "The crystal's structure or ground state is in some doubt; see the notes after the results.", "structure": {"cell": {"a": 11.805, "b": 6.932, "c": 7.177, "beta": 126.92}, "sites": [["K", "4i", 0.2476, 0, 0.7411], ["W", "2a", 0, 0, 0], ["Cl", "4i", 0.2487, 0, 0.299], ["Cl", "8j", 0.029, 0.2426, 0.7924]], "relaxed_in": "r²SCAN+U+rVV10 (U = 3 eV on W)", "starting_structure": "a calculated one from the Materials Project"}, "values": {"mean_charges_e": {"K": 0.88, "W": 2.13, "Cl": -0.65}, "mean_basin_volumes_Å3": {"K": 21.4, "W": 12.8, "Cl": 29.9}}, "ground_state": {"method": "r²SCAN+U+rVV10", "program": "our DFT code", "energy_above_hull_meV_per_atom": 0, "magnetic_order": "antiferromagnetic"}, "notes_on_the_results": {"notes": ["The remaining notes are on the crystal's structure and ground state.", "The crystal's relaxation began in space group Fm-3m with 9 atoms in the primitive cell, and didn't keep that symmetry.", "The gap in r²SCAN+U+rVV10 may be too narrow, but a U on Mo or W can also open a gap in a crystal that is really a metal."]}, "run_times": {"this_property": ["Our DFT code, r²SCAN+U+rVV10 single point with Bader charges (18 atoms, 96 k-points, spin-polarised): 41 s on 16 vCPUs (AMD EPYC)."]}}